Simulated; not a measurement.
{"what": "Decomposition of NiF2 in the gas", "formula": "NiF2", "about": "The first step by which one uncharged molecule falls into two, in the gas, which competes with atomic layer deposition. Routes of several steps, chains of radicals, reactions between molecules and those on surfaces weren't searched, and any of them can be far faster. The molecule is a precursor, a co-reactant or a possible by-product of a cycle that deposits a conductor, and may never have been made. Formulas show which atoms are joined, and no multiple bonds.", "method": {"program": "The DFT code, in Gaussian basis sets, with all electrons and scalar relativity (X2C), but for the values that are marked as in plane waves.", "search": "The learned potential OrbMol-v2 searched each species' shapes, conformers and spins. It also ranked the breaking of every bond outside a ring, and the usual eliminations, in which an atom or group moves through a ring of up to six to another that then leaves. It sought the saddles of up to six with low products. DFT followed the loss of each ligand from a metal, and what the potential found likeliest of the rest. Retro-ene steps, those that break two bonds of a ring, and most within one alkyl group weren't searched.", "structures": "The lowest few forms of each low spin, and the saddles, were relaxed in PBE0-D3(BJ), which also gave the harmonic vibrations. That used x2c-TZVPPall on C and H, and the energies' basis on other atoms.", "energies": "Single points on those structures, each with a search for lower electronic states, in x2c-TZVPPall (quadruple zeta from K on) with added diffuse functions, and with no counterpoise correction. Open shells are unrestricted, and so is a singlet where that lowers it. Each species has the spin that is lowest in ωB97M-V, which is the main method, and a saddle has the molecule's. ωB97M(2) is a double hybrid, which can fail badly for a partly filled d shell.", "CCSD(T)": "On restricted Hartree–Fock orbitals, in x2c-TZVPPall, plus MP2's change on going to x2c-QZVPPall with added diffuse functions. Hf to Hg instead have cc-pwCVTZ-PP and cc-pwCVQZ-PP, with core potentials. The valence is correlated, with any shells just under it. It isn't extrapolated to a complete basis.", "plane_waves": "Four functionals that are used on metals' surfaces are shown for comparison, and enter no rate. They are PAW single points on the same structures and spins, with 10 Å or more between periodic images, and cutoffs centred on 510 or 570 eV. RPBE has no dispersion, and optB88-vdW is close kin to rev-vdW-DF2, so their agreement shows little.", "thermal_terms": "An ideal gas of rigid rotors with unscaled harmonic vibrations, in one conformer. The entropy of modes under about 100 cm⁻¹ is damped by Grimme's formula. All the methods share these terms, and the spin–orbit shift.", "charges_and_bond_orders": "Intrinsic charges come from the DFT code's own form of intrinsic atomic orbitals, and bond orders are Wiberg–Mayer indices in similar orbitals.", "rates": "A channel with a saddle has transition-state theory's rate, with no tunnelling. One without is a rough ceiling, as no path was calculated: the equilibrium constant, times the rate at which its products would rejoin at every collision of hard spheres 5 Å across. That ceiling and kT/h cap every channel. A barrier to rejoining, a change of spin or the need to line up can make the real rate lower by powers of ten. Each is then slowed to 100 Pa of N2 by Lindemann and Hinshelwood's formula, with strong collisions and harmonic states. They're forward rates alone, and an error of 10 kJ/mol changes one 8-fold at 300 °C. The shared entropies' error can be tenfold too, and isn't in the spread."}, "check_against_measurements": "On 30 measured transition metals' bond enthalpies (nearly all to F, Cl or methyl, and none of them to Zr or Hf), ωB97M-V is off by a mean of 18 kJ/mol (4.8%), and passes the marks that were set beforehand. Against 5 measured rates of silanes' and aluminium alkyls' eliminations at high pressure, the rates were off by a mean factor of 18.1 in ωB97M-V, 19.8 in PBE0-D3(BJ) and 86.0 in r²SCAN-D4. As free-energy barriers, in ωB97M-V, 8 differences between them of over 0.2 eV (0.68 on average) were 29% off, and 100% had the right sign. So ωB97M-V missed our pass mark (tenfold, with differences under 50% off and 85% right in sign). No transition metal's rate was checked, nor the slowing at low pressure.", "searched": {"starts_of_the_molecule": 14, "channels_ranked_by_the_learned_potential": 2, "saddles_sought": 0, "saddles_that_it_found": 0}, "doubts": ["Some of these results are doubtful; see the notes after them."], "channels": [{"reaction": "NiF2 → NiF + F", "how": "a ligand leaves the metal", "products_less_the_molecule": {"enthalpy_at_298_K_kJ_per_mol": {"ωB97M-V": 484.6, "PBE0-D3(BJ)": 485.4, "r²SCAN-D4": 515.5, "ωB97M(2)": 470.3, "CCSD(T)": 508.6}, "agreement": "They agree on its sign, and span 45 kJ/mol, or 9% of ωB97M-V's.", "the_same_in_plane_waves": {"rev-vdW-DF2": 506.0, "r²SCAN+rVV10": 519.9, "optB88-vdW": 499.6, "RPBE": 475.4}, "spin–orbit_shift_within_those_kJ_per_mol (only degenerate radicals' and atoms' first-order lowering)": -5.3, "PBE0-D3(BJ)_entropy_at_298_K_and_1_bar_J_per_mol_K": 128}, "ceiling_on_the_forward_rate_at_300_°C": {"log10_per_s_in_100_Pa_of_N2": {"ωB97M-V": -32.6, "PBE0-D3(BJ)": -32.6, "r²SCAN-D4": -35.3, "ωB97M(2)": -31.3, "CCSD(T)": -34.7}, "in_ωB97M-V": {"at_high_pressure": {"log10_per_s": -27.4, "Arrhenius_energy_kJ_per_mol": 485, "log10_of_the_prefactor_per_s": 16.7}, "log10_of_the_share_of_10_Pa_of_this_reactant_that_this_step_alone_would_split_at_equilibrium": -16.7}}}], "these_channels_together": {"conditions": "10 Pa of the vapour in 100 Pa of N2. In ωB97M-V at 300 °C the fastest is NiF2 → NiF + F, which has only a ceiling. It's for single molecules, with no oligomer counted.", "fastest_of_them_at_300_°C": "the same in every method", "log10_of_the_ceiling_on_the_forward_rate_per_s": {"100 °C": {"ωB97M-V": -55.8, "PBE0-D3(BJ)": -55.9, "r²SCAN-D4": -60.0, "ωB97M(2)": -53.8, "CCSD(T)": -59.1}, "200 °C": {"ωB97M-V": -41.7, "PBE0-D3(BJ)": -41.8, "r²SCAN-D4": -45.0, "ωB97M(2)": -40.2, "CCSD(T)": -44.3}, "300 °C": {"ωB97M-V": -32.6, "PBE0-D3(BJ)": -32.6, "r²SCAN-D4": -35.3, "ωB97M(2)": -31.3, "CCSD(T)": -34.7}, "400 °C": {"ωB97M-V": -26.2, "PBE0-D3(BJ)": -26.2, "r²SCAN-D4": -28.5, "ωB97M(2)": -25.1, "CCSD(T)": -28.0}}, "spread_across_methods_in_powers_of_ten": {"100 °C": 6.2, "200 °C": 4.9, "300 °C": 4.0, "400 °C": 3.4}, "°C_at_which_the_ceiling_on_the_forward_rate_reaches_0.01_per_s": {"ωB97M-V": "over 800", "PBE0-D3(BJ)": "over 800", "r²SCAN-D4": "over 800", "ωB97M(2)": "over 800", "CCSD(T)": "over 800"}, "°C_at_which_NiF2 → NiF + F_alone_would_split_1%_of_10_Pa_of_its_reactant_at_equilibrium": {"ωB97M-V": "over 800", "PBE0-D3(BJ)": "over 800", "r²SCAN-D4": "over 800", "ωB97M(2)": "over 800", "CCSD(T)": "over 800"}}, "species": [{"species": "NiF2", "spin_in_ωB97M-V": "triplet", "spins_relaxed_in_DFT": ["singlet", "triplet"], "other_low_spins'_electronic_energies_over_it_kJ_per_mol": {"broken-symmetry singlet": {"ωB97M-V": 67.6, "PBE0-D3(BJ)": 60.7, "r²SCAN-D4": 60.9, "ωB97M(2)": 61.1}}, "in_PBE0-D3(BJ)": {"ligands": [{"ligand": "F", "count": 2, "distances_Å": {"Ni–F": [1.699]}, "summed_bond_order": 0.59, "intrinsic_charge_e": -0.67}], "centre's_charge_e": {"intrinsic": 1.33, "Bader": 1.31}, "dipole_moment_D": 0.0, "highest_filled_level_eV": -9.65, "orbital_gap_eV": 5.54, "zero_point_energy_kJ_per_mol": 10.2, "entropy_at_298_K_J_per_mol_K": 263, "atoms_Å": "Ni 0.000 0.000 0.000; F 1.231 0.502 1.057; F -1.231 -0.502 -1.058"}}, {"species": "NiF", "spin_in_ωB97M-V": "doublet", "spins_relaxed_in_DFT": ["doublet", "quartet"], "in_PBE0-D3(BJ)": {"ligands": [{"ligand": "F", "count": 1, "distances_Å": {"Ni–F": [1.731]}, "summed_bond_order": 0.58, "intrinsic_charge_e": -0.7}], "centre's_charge_e": {"intrinsic": 0.7, "Bader": 0.69}, "atoms_Å": "Ni 0.000 0.000 0.000; F 0.361 -0.567 1.595"}}, {"species": "F", "spin_in_ωB97M-V": "doublet"}], "relaxed_again_in_plane_waves": {"method": "From the same search, relaxed in rev-vdW-DF2 with the spin held, and with vibrations by finite differences. Its entropy is harmonic, at 1 bar, with softer modes raised to 50 cm⁻¹.", "species": [{"species": "NiF2", "in_rev-vdW-DF2": {"spin": "triplet", "entropy_at_298_K_J_per_mol_K": 264, "wavenumbers_cm⁻¹_(imaginary_as_negative)": "138 139 622 807"}}]}, "notes_on_the_results": {"doubts": ["The DFT code warned of NiF2 in CCSD(T) (reference not lowest), so that method's value is less sure.", "CCSD(T) is unsure for NiF, whose T1 diagnostic is 0.068.", "The DFT code warned of NiF in ωB97M-V (unstable start), so that method's value is less sure.", "The DFT code warned of NiF in ωB97M(2) (unstable start), so that method's value is less sure.", "The DFT code warned of NiF in r²SCAN-D4 (unstable start), so that method's value is less sure.", "The DFT code warned of NiF in CCSD(T) (reference not lowest), so that method's value is less sure."]}, "run_times": ["search over shapes, conformers and spins, with the learned potential OrbMol-v2, 2 runs (2 to 3 atoms): 10 to 11 s each on 4 vCPUs (AMD EPYC, Intel Xeon).", "rev-vdW-DF2 relaxations and vibrations in plane waves, in the DFT code (3 atoms): 699 s on 8 vCPUs (AMD EPYC).", "single points in four functionals in plane waves, in the DFT code, 4 runs (1 to 3 atoms): 52 to 505 s each on 8 vCPUs (AMD EPYC).", "PBE0-D3(BJ) relaxations and vibrations, in the DFT code, 3 runs (1 to 3 atoms): 5 to 617 s each on 4 vCPUs (AMD EPYC).", "single points in four functionals, with PBE0's charges and bond orders, in the DFT code, 4 runs (1 to 3 atoms): 7 to 114 s each on 4 vCPUs (AMD EPYC).", "survey of the ways to fall apart, with the learned potential OrbMol-v2 (3 atoms): 22 s on 4 vCPUs (AMD EPYC).", "CCSD(T) in a triple-zeta basis, and MP2 in a quadruple-zeta one, in the DFT code, 5 runs (1 to 3 atoms): 4 to 652 s each on 4 vCPUs (AMD EPYC, Intel Xeon)."]}